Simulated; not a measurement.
{"formula": "Ca4AgAl3", "space_group": "Pmm2", "property": "relaxed structure and formation energy", "method": {"name": "r²SCAN", "program": "dft", "known_error": "On alloys and other crystals with few anions or none in our tests, it missed measured formation enthalpies by 0.05 eV per atom and volumes by 1.5% on average. Its competing phases and elements may have used any of our builds. Put on one zero, their energies agreed within 0.13 meV per atom in nine of ten, but about one magnetic run in fifty ended in another state."}, "notes": ["A learned potential took the relaxation's first steps, and DFT finished it. No distortion of lower symmetry was looked for, except any that an order of spins or orbitals brings, so the crystal may be unstable against one.", "The hull is built from a list of measured and predicted phases of these elements, in the same method. Most of those were relaxed by a learned potential and then loosely by DFT, which in a few left the potential's cell as it was.", "In our tests the cohesive energies of 22 transition metals missed by 0.4 eV per atom on average, and a compound carries its elements' errors in proportion.", "The states at the Fermi level are averaged over about 0.1 eV.", "A label such as Ca1 counts that element's sites, in the structure's order.", "The formation energy is relative to fcc Ca, fcc Ag and fcc Al.", "Our list of phases has no other structure of this formula, so none was compared."], "structure": {"cell": {"a": 4.169, "b": 4.523, "c": 11.744}, "sites": [["Ca", "1a", 0, 0, 0], ["Ca", "1b", 0, 0.5, 0.2985], ["Ca", "1c", 0.5, 0, 0.5032], ["Ca", "1d", 0.5, 0.5, 0.7965], ["Ag", "1a", 0, 0, 0.7075], ["Al", "1b", 0, 0.5, 0.5883], ["Al", "1c", 0.5, 0, 0.2139], ["Al", "1d", 0.5, 0.5, 0.0846]], "relaxed_in": "r²SCAN", "before_relaxation": {"source": "a calculated one from the Alexandria database", "space_group": "Pmm2", "cell": {"a": 4.103, "b": 4.565, "c": 11.785}, "sites": [["Ca", "1a", 0, 0, 0], ["Ca", "1b", 0, 0.5, 0.3003], ["Ca", "1c", 0.5, 0, 0.5022], ["Ca", "1d", 0.5, 0.5, 0.7983], ["Ag", "1a", 0, 0, 0.7099], ["Al", "1b", 0, 0.5, 0.5872], ["Al", "1c", 0.5, 0, 0.2138], ["Al", "1d", 0.5, 0.5, 0.0858]]}}, "values": {"formation_energy_eV_per_atom": -0.249, "energy_above_hull_meV_per_atom": 50, "cohesive_energy_eV_per_atom": 3.0, "band_gap_eV": 0.0, "states_at_fermi_level_per_eV_per_atom": 0.6, "unenhanced_sommerfeld_coefficient_mJ_per_K2_per_mol_of_atoms": 1.41, "density_g_per_cm3": 2.62, "volume_Å3_per_atom": 27.69, "magnetic_order": "none", "dimensions_of_bonding": 3, "is_polar": true, "nearest_neighbours_Å": {"Ag–Al": 2.66, "Al–Al": 2.72, "Ca–Ag": 3.18, "Ca–Al": 3.21}, "neighbours": {"Ca1": "6 Al (4 at 3.23 and 2 at 3.26 Å), 1 Ag at 3.44 Å and 4 Ca at 3.90 Å", "Ca2": "7 Al (4 at 3.23, 2 at 3.26 and 1 at 3.40 Å) and 4 Ca at 3.90 Å", "Ca3": "2 Ag at 3.18 Å, 5 Al (4 at 3.23 and 1 at 3.40 Å) and 4 Ca at 3.90 Å", "Ca4": "3 Al (2 at 3.21 and 1 at 3.38 Å), 4 Ag at 3.25 Å and 4 Ca at 3.90 Å", "Ag": "2 Al at 2.66 Å (116° apart) and 7 Ca (2 at 3.18, 4 at 3.25 and 1 at 3.44 Å)", "Al1": "2 Ag at 2.66 Å (116° apart) and 7 Ca (2 at 3.21, 4 at 3.23 and 1 at 3.40 Å)", "Al2 and Al3": "2 Al at 2.72 Å (112° apart) and 7 Ca at 3.23 to 3.40 Å"}, "lowest_mixture_of_other_formulas": [{"formula": "Ca5Ag2Al", "space_group": "I4/mcm", "share_of_atoms": 0.5, "formation_energy_eV_per_atom": -0.252, "structure_is_from": "Alexandria"}, {"formula": "CaAl2", "space_group": "Fd-3m", "share_of_atoms": 0.312, "formation_energy_eV_per_atom": -0.363, "structure_is_from": "the Materials Project"}, {"formula": "Ca4Al5", "space_group": "P6_3/mmc", "share_of_atoms": 0.188, "formation_energy_eV_per_atom": -0.315, "structure_is_by_analogy": true}], "energy_above_that_mixture_meV_per_atom": 50}, "notes_on_the_results": {"notes": ["No moments survive from a start with parallel spins."]}, "run_times": {"relaxation_and_ground_state": ["The learned potential PET-MAD, first guess at the structure, which DFT may not use (8 atoms): 10 s on 4 vCPUs (AMD EPYC).", "r²SCAN single point, 4 runs (8 atoms): from 11 s (168 k-points, light settings) to 23 s (384 k-points) on 4 vCPUs (AMD EPYC), summing to 78 s.", "r²SCAN relaxation, 2 runs (8 atoms, 6 steps): 13 s (168 k-points) and 19 s (384 k-points) on 16 vCPUs (AMD EPYC).", "r²SCAN single point with band energies (8 atoms, 200 k-points, bands at 186 k-points): 16 s on 16 vCPUs (AMD EPYC).", "Together these used 19 vCPU-minutes."]}}